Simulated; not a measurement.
{"formula": "Ca2ScRh4As3", "space_group": "P-4m2", "property": "Bader charges", "method": {"name": "r²SCAN, with Bader's analysis of the density", "program": "our DFT code", "known_error": "In our tests on over 100 crystals, our DFT code's and VASP's mean charges of an element differed by 0.01 e in the median, and by about 0.3 e at most, in perchlorates, where our DFT code's match a calculation with all the electrons."}, "notes": ["Sites are numbered by element in the order of the structure's list, and are given only where an element's atoms differ by 0.05 e or more.", "A Bader charge is not an oxidation state: in a salt it's usually smaller, and in an alloy it also counts how the atoms share the space.", "Our own script averages the atoms' charges, and gives any maximum of the density on a bond between two like atoms of a non-metal or metalloid to those atoms.", "Electrons between the atoms, as in an electride, count as an atom's unless the density has a maximum there."], "structure": {"cell": {"a": 4.063, "c": 10.961}, "sites": [["Ca", "2g", 0, 0.5, 0.2643], ["Sc", "1a", 0, 0, 0], ["Rh", "1c", 0.5, 0.5, 0.5], ["Rh", "1d", 0, 0, 0.5], ["Rh", "2g", 0, 0.5, 0.8501], ["As", "1b", 0.5, 0.5, 0], ["As", "2g", 0, 0.5, 0.6309]], "relaxed_in": "r²SCAN", "starting_structure": "a calculated one from the Alexandria database"}, "values": {"mean_charges_e": {"Ca": 1.4, "Sc": 1.51, "Rh": -0.7, "As": -0.51}, "charges_of_unlike_sites_e": {"Rh1": -0.34, "Rh2": -0.36, "Rh3": -1.05, "As1": -0.81, "As2": -0.35}, "mean_basin_volumes_Å3": {"Ca": 13.2, "Sc": 11.0, "Rh": 20.9, "As": 20.0}}, "ground_state": {"method": "r²SCAN", "program": "our DFT code", "energy_above_hull_meV_per_atom": 39, "magnetic_order": "none"}, "run_times": {"this_property": ["Our DFT code, r²SCAN single point with Bader charges (10 atoms, 486 k-points): 47 s on 4 vCPUs (AMD EPYC)."]}}